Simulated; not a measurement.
{"formula": "ZnSc2S4", "space_group": "Fd-3m", "property": "point defect", "of": {"defect": "V on Zn's site"}, "method": {"name": "HSE06 supercell at one k-point, with the atoms held where r²SCAN left them after a search in PBEsol, and corrected for its size", "program": "VASP 6.6.1, with our DFT code for the band gap and the permittivities, and pydefect 0.10.1 for the correction", "known_error": "Twelve levels of V to Ni in five semiconductors, none an oxide or halide, lay 0.2 eV too near the valence band on average and up to 0.75."}, "notes": ["VASP then ran HSE06 on five of the defect's structures and on the perfect cell, with the atoms held. Those are the states that were stable in r²SCAN or might become so, with any other spin that lay lowest in PBEsol but that neither of the two could hold, and the hybrid hasn't tested any other charge. The valence-band top is the perfect cell's highest level, moved by r²SCAN's step from its k-point to the true top, and the gap of 1.6 eV is HSE06's by our DFT code.", "Where V has a partly filled d or f shell, its levels are less sure, since its structures and spins come from semilocal functionals, and a hybrid too can misplace such a shell.", "Only the nearest neighbours are listed, so longer bonds may be left out."], "caution": "The crystal's structure or ground state is in some doubt; see the notes after the results.", "structure": {"origin_choice": 2, "cell": {"a": 10.491}, "sites": [["Zn", "8a", 0.125, 0.125, 0.125], ["Sc", "16d", 0.5, 0.5, 0.5], ["S", "32e", 0.2545, 0.2545, 0.2545]], "relaxed_in": "r²SCAN", "starting_structure": "a calculated one from the Materials Project"}, "values": {"host_band_gap_eV": 1.57, "stable_charges": [1, 0], "transition_levels": [{"charges": "+1/0", "above_valence_band_eV": 1.43, "below_conduction_band_eV": 0.14}]}, "ground_state": {"method": "r²SCAN", "program": "our DFT code", "energy_above_hull_meV_per_atom": 3, "magnetic_order": "none"}, "notes_on_the_results": {"notes": ["Charges from +3 to −1 were calculated, in a supercell of 56 atoms whose images lie 10.5 Å apart. There, at one mean-value k-point, away from Γ, VASP relaxed 25 defect structures with PBEsol, and then, with r²SCAN, the best at each charge that the defect held. A relaxation stops, often at its first step in the second functional, once it is predicted to gain under 4 meV more in the first or 8 meV in the second, and that gain is counted. One that runs out of steps may have up to 50 meV left. The size correction (after Kumagai and Oba) uses a static permittivity of 15.4.", "As the Fermi level rises through the gap, the defect's charge goes from +1 to 0. (+1/0) lies 1.43 eV above the valence-band top and 0.14 eV below the conduction-band bottom. No negative state was found to be stable in the gap.", "Counting from the valence-band top, the study from r²SCAN's energies, in the same gap, has (+3/+2) at 0.04 eV; (+2/+1) at 0.18 eV; (+1/0) at 1.47 eV.", "At a charge of +1, with two unpaired electrons and 92% of the atoms' spin on one V, it has 4 S at 2.33 Å, where Zn had 4 S at 2.35 Å. At a charge of 0, with three unpaired electrons and 91% of the atoms' spin on one V, it has 4 S at 2.40 Å, where Zn had 4 S at 2.35 Å.", "In HSE06 some of the charge is in a band at a charge of −1, so that state is left out.", "The remaining notes are on the crystal's structure and ground state.", "Learned potentials relaxed some other structures of this formula and put them higher, and DFT didn't calculate them, so one may still be lower.", "At its size, the gap in r²SCAN is typically 20 to 40% too narrow, by our tests, and can be under half the real one."]}, "run_times": {"this_property": ["Our DFT code, r²SCAN single point (14 atoms, 3×3×3 k-mesh): 7 s on 4 vCPUs (AMD EPYC).", "Our DFT code, HSE06 single point (14 atoms, 4×4×4 k-mesh): 33 s on 16 vCPUs (AMD EPYC).", "Our DFT code, r²SCAN single point with band energies (14 atoms, 4×4×4 k-mesh, bands at 4 k-points): 10 s on 4 vCPUs (AMD EPYC).", "Our DFT code, r²SCAN DFPT Γ-point phonons, permittivity and Born charges with their ground state (14 atoms, 5×5×5 k-mesh, further k-points of its own for the field's response): 49 s on 16 vCPUs (AMD EPYC).", "pydefect, finite-size charge corrections, 30 runs: 2 to 4 s each on 4 vCPUs, summing to 73 s.", "Its runs, timed or not, include those on the perfect crystal, and the semilocal search for the defect's structures."]}}